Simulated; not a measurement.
{"formula": "Mn2TiO4", "space_group": "P4_322", "property": "a calculation that gave no result", "of": {"calculation": "magnetocrystalline anisotropy", "settings": {"functional": "r2SCAN", "self-consistent": false}}, "method": {"name": "magnetocrystalline anisotropy, for the crystal as relaxed in r²SCAN+U (U = 1.7 eV on Mn and 1.4 eV on Ti)", "program": "dft"}, "notes": ["The remaining notes are on the crystal's structure and ground state.", "In our tests on oxides of divalent Mn or Ni, the gap in r²SCAN with a U was mostly too narrow, by up to 1.8 eV.", "r²SCAN+U can choose the wrong magnetic order, or give one to a crystal that really has none."], "structure": {"cell": {"a": 6.169, "c": 8.588}, "sites": [["Mn", "4a", 0, 0.2527, 0], ["Mn", "4c", 0.2512, 0.2512, 0.625], ["Ti", "4b", 0.5, 0.245, 0], ["O", "8d", 0.0354, 0.2716, 0.2538], ["O", "8d", 0.2702, 0.4845, 0.0209]], "relaxed_in": "r²SCAN+U (U = 1.7 eV on Mn and 1.4 eV on Ti)", "starting_structure": "a calculated one from the Materials Project"}, "ground_state": {"method": "r²SCAN+U", "program": "dft", "energy_above_hull_meV_per_atom": 0, "magnetic_order": "ferrimagnetic"}, "notes_on_the_results": {"notes": ["The anisotropy is not settled, since the spins' response to spin–orbit coupling comes out unstable. An unstable response may be the method's fault, or the calculated collinear order may be no minimum."]}, "run_times": {"this_calculation": ["r²SCAN single point with force-theorem magnetic anisotropy, stopped by an error, 3 runs (28 atoms, 32 k-points, spin-polarised): 53 s to 1.7 min each on 16 vCPUs (AMD EPYC), summing to 3.5 min."]}}